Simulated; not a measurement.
{"formula": "CaGeF6", "space_group": "Fm-3m", "property": "Seebeck coefficient against doping and temperature", "of": {"carriers": "holes"}, "method": {"name": "Boltzmann equation at a constant relaxation time, on HSE06's bands with spin–orbit coupling, as our own script fitted them to its levels and r²SCAN's", "program": "The DFT code and BoltzTraP2 26.3.1", "known_error": "In our only tests with gaps over 1 eV in r²SCAN, on three oxides and TiCoSb, whose gaps reach 2.2 eV, it fell short of all 14 measured coefficients, typically by a third."}, "notes": ["BoltzTraP2 interpolated the bands from 32 k-points that symmetry leaves distinct, and misses further points near the edges by about 1 meV.", "Each mass is that of one parabolic band with as many holes and the same conductivity or Seebeck coefficient.", "While one sign of carrier conducts, the coefficient depends on how the relaxation time changes with energy, and not on its length. The second set of values has scattering in proportion to the density of states, which in doped crystals missed measurements by more, nearly always falling short, and sometimes had the wrong sign.", "Doping only moves the Fermi level in the static crystal's bands, which is crude at 10²¹ per cm³. Phonon drag and polarons are left out, and whether the crystal can be so doped or so heated isn't calculated.", "The remaining notes are on the crystal's structure and ground state.", "The gap of a halide in r²SCAN is typically 25 to 35% too narrow, by our tests."], "caution": "Some of these results are doubtful; see the notes after them.", "values": {"net_doping_per_cm3": [1e+18, 1e+19, 1e+20, 1e+21], "seebeck_coefficient_microvolt_per_K": {"300 K": [839, 640, 442, 243], "600 K": [885, 686, 488, 289], "900 K": [909, 711, 513, 314]}, "seebeck_coefficient_with_scattering_by_density_of_states_microvolt_per_K": {"300 K": [814, 616, 418, 224], "600 K": [875, 676, 478, 280], "900 K": [912, 713, 515, 317]}, "conductivity_over_relaxation_time_1e18_per_ohm_m_s": {"300 K": [0.0047, 0.047, 0.47, 4.7], "600 K": [0.0037, 0.037, 0.37, 3.6], "900 K": [0.003, 0.03, 0.3, 2.9]}, "fermi_level_below_the_valence_band_top_eV": {"300 K": [-0.19, -0.13, -0.07, -0.01], "600 K": [-0.44, -0.32, -0.2, -0.07], "900 K": [-0.69, -0.51, -0.34, -0.15]}, "conductivity_mass_in_electron_masses": {"300 K": [6.0, 6.0, 6.0, 6.1], "600 K": [7.6, 7.6, 7.6, 7.7], "900 K": [9.4, 9.4, 9.4, 9.6]}, "seebeck_mass_in_electron_masses": {"300 K": [14, 14, 14, 14], "600 K": [10, 10, 10, 10], "900 K": [8.3, 8.4, 8.3, 8.2]}, "highest_power_factor_over_relaxation_time_1e10_W_per_m_K2_s": {"300 K": 27, "600 K": 30, "900 K": 29}, "doping_at_that_power_factor_per_cm3": {"300 K": 1e+21, "600 K": 1e+21, "900 K": 1e+21}, "seebeck_coefficient_at_that_power_factor_microvolt_per_K": {"300 K": 243, "600 K": 289, "900 K": 314}, "gap_of_these_bands_eV": 8.81}, "structure": {"cell": {"a": 8.081}, "sites": [["Ca", "4a", 0, 0, 0], ["Ge", "4b", 0.5, 0.5, 0.5], ["F", "24e", 0.2776, 0, 0]], "relaxed_in": "r²SCAN", "starting_structure": "a calculated one from the Open Quantum Materials Database"}, "ground_state": {"method": "r²SCAN", "program": "dft", "energy_above_hull_meV_per_atom": 7, "magnetic_order": "none"}, "notes_on_the_results": {"notes": ["The holes are so heavy that they may hop rather than move in bands, which the calculation assumes.", "The bands are r²SCAN's, corrected by a fit to HSE06's own levels at 39 k-points. Near the edges the fit misses a point that is left out of it by about 1 meV, on average.", "The bands have a gap of 8.81 eV, against a gap of 7.36 eV in r²SCAN with spin–orbit coupling.", "Within 0.3 eV of their top, the valence bands have maxima at Γ (one valley, shared by 2 bands) and at Γ (one valley, 0.04 eV lower).", "The highest power factor is sought among the dopings of 10¹⁷ to 10²¹ per cm³ that give the coefficient the carriers' own sign, and leave the Fermi level within 0.5 eV of the gap. At 300, 600 and 900 K it is still rising at one of those limits.", "The remaining notes are on the crystal's structure and ground state.", "The crystal lies 7 meV per atom above another structure of this formula, one built by analogy with a form of CaSnF₆, in space group R-3."]}, "run_times": {"this_property": ["r²SCAN+SOC single point with band energies, 3 runs (8 atoms, 4×4×4 k-mesh): from 7 s (bands at 8 k-points) to 12 s (bands at 20 k-points) on 4 vCPUs, summing to 28 s.", "r²SCAN+SOC single point with band energies (8 atoms, 4×4×4 k-mesh, bands at 38 k-points): 13 s on 16 vCPUs (Intel Xeon).", "Gaussian-process model of a hybrid's correction to the bands, 3 runs: 1 s each on 4 vCPUs (AMD EPYC), summing to 3 s.", "HSE06+SOC single point with band energies, 2 runs (8 atoms, 4×4×4 k-mesh, light settings): 61 s (bands at 13 k-points) and 68 s (bands at 18 k-points) on 16 vCPUs (Intel Xeon).", "BoltzTraP2, band interpolation and Boltzmann transport (8 atoms, 10 bands, 32 irreducible k-points): 7 s on 4 vCPUs (AMD EPYC).", "BoltzTraP2, band interpolation and search for valleys (8 atoms, 10 bands, 32 irreducible k-points): 3 s on 4 vCPUs (AMD EPYC).", "Together these used 41 vCPU-minutes."]}}